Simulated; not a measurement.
{"formula": "TeO2", "space_group": "Pbca", "property": "vacancy", "of": {"defect": "O vacancy", "site": ["O", "8c", 0.0171, 0.2076, 0.3325], "charge": 0}, "method": {"name": "r²SCAN+rVV10 supercell, relaxed in a fixed cell", "program": "dft", "known_error": "In 25 pure metals the vacancy's energy was 0.3 eV from the measured one on average and up to 1.1 eV off, and O's in twelve oxides 0.8 eV and up to 1.9; no alloy or metallic compound was checked, and of magnetic compounds only two oxides, whose O vacancies were 0.3 and 0.9 eV too high."}, "notes": ["It is in a supercell of 96 atoms that repeats every 10.4 Å.", "In the compound the chemical potential of O is at most its element's, and wherever it is lower, the vacancy costs less by as much.", "Only the neutral defect was calculated, though in a crystal with a gap a charged one may cost less.", "An element's sites are numbered in the order in which the structure lists them.", "The values leave out spin–orbit coupling.", "The remaining notes are on the crystal's structure and ground state.", "A crystal with this formula and space group has been made, but this one began from another, predicted structure, and needn't have the same arrangement of atoms.", "The gap in r²SCAN+rVV10 is typically 20 to 30% too narrow, by our tests."], "values": {"formation_energy_with_its_atom_put_in_its_element_eV": 3.03, "the_same_with_no_atom_moved_eV": 3.51, "element_as": "O₂ molecules", "change_of_net_moment_muB": 0.0}, "structure": {"cell": {"a": 5.21, "b": 13.784, "c": 5.105}, "sites": [["Te", "8c", 0.1869, 0.1276, 0.0755], ["O", "8c", 0.0171, 0.2076, 0.3325], ["O", "8c", 0.1375, 0.5476, 0.3272]], "relaxed_in": "r²SCAN+rVV10", "starting_structure": "a calculated one from the Alexandria database"}, "ground_state": {"method": "r²SCAN+rVV10", "program": "dft", "energy_above_hull_meV_per_atom": 9, "magnetic_order": "none"}, "notes_on_the_results": {"notes": ["Of the sites that DFT relaxed, the cheapest is O1.", "Relaxing moves the nearest atoms: 2 Te by between 0.24 Å inwards and 0.04 Å outwards.", "The crystal's gap in r²SCAN+rVV10 is 3.05 eV, and the vacancy leaves 2.0 electrons in it, about 0.5 eV above the valence band.", "A learned potential (PET-OMat) gave DFT its first guesses. It also pushed the atoms around this vacancy to look for other minima, and the lowest that it reached in that way led DFT to the same energy as another starting structure. Also relaxed: O2 from its first guess, 0.02 eV higher (its largest move is Te's 0.34 Å and its highest filled level lies about 0.4 eV above the valence band); O2 from a pushed guess, 1.15 eV higher (its largest move is O's 2.11 Å, its shortest new contact is O–Te at 2.32 Å and its highest filled level lies about 1.6 eV above the valence band).", "The remaining notes are on the crystal's structure and ground state.", "The crystal lies 9 meV per atom above another structure of this formula, a measured one (COD 1530871) in space group P4_32_12, whose strongest bonds, judged by their lengths, form a three-dimensional network."]}, "run_times": {"this_property": ["The learned potential PET-OMat, relaxations of a supercell with a vacancy (95 atoms, 2 defect positions): 2.4 min on 16 vCPUs (AMD EPYC).", "r²SCAN+rVV10 relaxation in a fixed cell, 6 runs (6 k-points): from 51 s (96 atoms, 5 steps) to 2.8 min (95 atoms, 25 steps) on 16 vCPUs (AMD EPYC), summing to 8.8 min.", "r²SCAN+rVV10 single point, 15 runs: from 9 s (24 atoms, 72 k-points) to 75 s (95 atoms, 18 k-points) on 16 vCPUs (AMD EPYC), summing to 11 min.", "r²SCAN+rVV10 single point (24 atoms, 24 k-points): 10 s on 4 vCPUs (AMD EPYC).", "Together these used 6.1 vCPU-hours.", "Its runs, timed or not, include those on the perfect crystal, but not any shared ones behind its element's energy."]}}